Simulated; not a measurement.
{"formula": "Fe2Co3Si", "space_group": "Cmmm", "property": "plasma frequency and Fermi velocity", "method": {"name": "r²SCAN", "program": "The DFT code and BoltzTraP2 26.3.1", "known_error": "In our tests on 28 metals, its plasma frequencies missed the measured ones by 13% in the median and were mostly too high, most of all in the magnets Fe and FeSn, at 1.7 and 2.6 times the measured."}, "notes": ["BoltzTraP2 interpolated the bands from 489 irreducible k-points. The sums over the Fermi surface are at 300 K, without spin–orbit coupling. The plasma frequency is Drude's, unscreened. All electrons are taken to have one mean free path λ, which isn't calculated. Correlations that make electrons heavier are left out.", "These are the figures of the magnetic order that is given, and can change much with that order.", "The remaining notes are on the crystal's structure and ground state.", "r²SCAN puts the magnetic metals Cr, Fe and Co too low in energy beside many of their compounds, so one that has been made can seem unstable, most of all where that element is among its competing phases.", "r²SCAN can give a metal moments that are too large, or that the real one lacks, and can choose the wrong order."], "structure": {"cell": {"a": 3.97, "b": 11.923, "c": 2.83}, "sites": [["Fe", "4i", 0, 0.3337, 0], ["Co", "2c", 0.5, 0, 0.5], ["Co", "4j", 0, 0.1653, 0.5], ["Si", "2a", 0, 0, 0]], "relaxed_in": "r²SCAN", "starting_structure": "a calculated one from the Alexandria database"}, "values": {"plasma_frequency_eV": 5.22, "rms_fermi_velocity_1e5_m_per_s": 6.37, "resistivity_times_mean_free_path_1e-16_ohm_m2": 14.0, "lowest_plasma_frequency_eV": 5.2, "highest_plasma_frequency_eV": 5.23, "resistivity_times_mean_free_path_along_best_axis_1e-16_ohm_m2": 12.4, "resistivity_times_mean_free_path_along_worst_axis_1e-16_ohm_m2": 17.3, "spin_polarisation_of_current_percent": 85}, "ground_state": {"method": "r²SCAN", "program": "dft", "energy_above_hull_meV_per_atom": 43, "magnetic_order": "ferromagnetic"}, "notes_on_the_results": {"notes": ["The plasma frequency is 5.23 eV along b, 5.21 along c and 5.20 along a, with a root mean square of 5.22.", "The resistivity times λ is 12.4 × 10⁻¹⁶ Ω m² along c, 13.3 along a and 17.3 along b, with a harmonic mean of 14.0.", "The mean plasma frequency is 5.01 eV for the majority spin and 1.44 eV for the minority spin, which add in squares. In these sums the two spins have 0.14 and 0.15 states per eV and atom, with root-mean-square velocities of 8.74 and 2.46 × 10⁵ m/s. With one relaxation time, the current's spin polarisation is 85%, in favour of the majority spin."]}, "run_times": {"this_property": ["r²SCAN single point with band energies, 3 runs (6 atoms, 1,296 k-points, spin-polarised): from 23 s (bands at 190 k-points) to 82 s (bands at 489 k-points) on 4 vCPUs, summing to 2.3 min.", "BoltzTraP2, band interpolation and Boltzmann transport, 2 runs (6 atoms, 10 bands): 18 s (190 irreducible k-points) and 19 s (489 irreducible k-points) on 4 vCPUs (Intel Xeon).", "Together these used 12 vCPU-minutes."]}}